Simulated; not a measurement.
{"formula": "Y2Rh5InGa2", "space_group": "P4/mbm", "property": "plasma frequency and Fermi velocity", "method": {"name": "r²SCAN", "program": "The DFT code and BoltzTraP2 26.3.1", "known_error": "In our tests on 28 metals, its plasma frequencies missed the measured ones by 13% in the median and were mostly too high, most of all in the magnets Fe and FeSn, at 1.7 and 2.6 times the measured."}, "notes": ["BoltzTraP2 interpolated the bands from 441 irreducible k-points. The sums over the Fermi surface are at 300 K, without spin–orbit coupling. The plasma frequency is Drude's, unscreened. All electrons are taken to have one mean free path λ, which isn't calculated. Correlations that make electrons heavier are left out."], "structure": {"cell": {"a": 9.798, "c": 3.553}, "sites": [["Y", "4g", 0.1744, 0.6744, 0], ["Rh", "2c", 0, 0.5, 0.5], ["Rh", "8j", 0.0689, 0.2089, 0.5], ["In", "2a", 0, 0, 0], ["Ga", "4g", 0.3765, 0.8765, 0]], "relaxed_in": "r²SCAN", "starting_structure": "a calculated one from the Alexandria database"}, "values": {"plasma_frequency_eV": 3.63, "rms_fermi_velocity_1e5_m_per_s": 4.27, "resistivity_times_mean_free_path_1e-16_ohm_m2": 17.9, "lowest_plasma_frequency_eV": 2.58, "highest_plasma_frequency_eV": 5.13, "resistivity_times_mean_free_path_along_best_axis_1e-16_ohm_m2": 9.98, "resistivity_times_mean_free_path_along_worst_axis_1e-16_ohm_m2": 29.5}, "ground_state": {"method": "r²SCAN", "program": "dft", "energy_above_hull_meV_per_atom": 0, "magnetic_order": "none"}, "notes_on_the_results": {"notes": ["The plasma frequency is 2.58 eV in the ab plane and 5.13 along c, with a root mean square of 3.63. On their own k-mesh, these sums have 0.47 states per eV and atom at the Fermi level.", "The resistivity times λ is 29.5 × 10⁻¹⁶ Ω m² in the ab plane and 9.98 along c, with a harmonic mean of 17.9."]}, "run_times": {"this_property": ["r²SCAN single point with band energies, 7 runs (20 atoms, 126 k-points): from 19 s (bands at 36 k-points) to 83 s (bands at 441 k-points) on 16 vCPUs, summing to 5.0 min.", "BoltzTraP2, band interpolation and Boltzmann transport, 4 runs (20 atoms, 10 bands): from 3 s (36 irreducible k-points) to 6 s (175 irreducible k-points) on 4 vCPUs (Intel Xeon), summing to 17 s.", "Together these used 81 vCPU-minutes."]}}